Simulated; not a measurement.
{"formula": "Cu2HgSiSe2S2", "space_group": "Fmm2", "property": "elastic stiffness", "method": {"name": "r²SCAN, from the stresses under strains of about 1% with the atoms relaxed, at 0 K", "program": "dft", "known_error": "In our tests of r²SCAN on semiconductors and insulators without moments, the bulk modulus was typically 6% from the measured one (167 crystals), and the shear modulus 4%, mostly too high (57)."}, "notes": ["The constants are the independent ones, in Voigt's notation, with x along a and y in the plane of a and b.", "The first three moduli are a polycrystal's, as Hill's means of Reuss's and Voigt's bounds, and they give the sound speeds and the Debye temperature. The hydrostatic bulk modulus is a single crystal's, in the limit of zero pressure. The minimum conductivity is Cahill's estimate of what vibrations alone would carry in the same solid fully disordered, at high temperature, and isn't the crystal's.", "An elastically stable crystal can still have unstable vibrations.", "The values leave out spin–orbit coupling.", "The remaining notes are on the crystal's structure and ground state.", "r²SCAN puts Cu's and Ag's filled d levels too high, so such a compound's gap is typically 0.6 to 1.1 eV too narrow, and can close."], "structure": {"cell": {"a": 7.92, "b": 7.962, "c": 10.574}, "sites": [["Cu", "8b", 0.25, 0.25, 0], ["Hg", "4a", 0, 0, 0.2376], ["Si", "4a", 0, 0, 0.7272], ["Se", "8c", 0, 0.2195, 0.8681], ["S", "8d", 0.2167, 0, 0.6043]], "relaxed_in": "r²SCAN", "starting_structure": "a calculated one from the Open Quantum Materials Database"}, "values": {"bulk_modulus_GPa": 71.3, "shear_modulus_GPa": 27.0, "young_modulus_GPa": 71.9, "poisson_ratio": 0.33, "elastically_stable": true, "elastic_constants_GPa": {"C11": 108, "C12": 37.1, "C13": 61.0, "C22": 133, "C23": 58.0, "C33": 90.3, "C44": 34.7, "C55": 35.4, "C66": 17.4}, "density_g_per_cm3": 5.76, "hydrostatic_bulk_modulus_GPa": 71.1, "bulk_modulus_bounds_GPa": [71.1, 71.5], "shear_modulus_bounds_GPa": [24.8, 29.2], "universal_anisotropy_index": 0.88, "bulk_over_shear_modulus": 2.64, "young_moduli_along_x_y_z_GPa": [66.5, 95.8, 44.4], "linear_compressibilities_along_x_y_z_per_TPa": [4.99, 3.84, 5.23], "longitudinal_sound_speed_km_per_s": 4.32, "transverse_sound_speed_km_per_s": 2.17, "mean_sound_speed_km_per_s": 2.43, "debye_temperature_K": 263, "minimum_lattice_thermal_conductivity_W_per_m_K": 0.64}, "ground_state": {"method": "r²SCAN", "program": "dft", "energy_above_hull_meV_per_atom": 23, "magnetic_order": "none"}, "run_times": {"this_property": ["r²SCAN relaxation in a fixed cell for the elastic constants, 7 runs (8 atoms, 400 k-points): from 11 s (1 step) to 50 s (6 steps) on 16 vCPUs (AMD EPYC), summing to 4.1 min.", "r²SCAN single point for the elastic constants (8 atoms, 400 k-points): 30 s on 4 vCPUs (AMD EPYC).", "Together these used 68 vCPU-minutes."]}}